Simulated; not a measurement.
{"formula": "BaTiO3", "space_group": "Pm-3m", "property": "phonon spectrum", "method": {"name": "harmonic phonons by finite displacements in r²SCAN", "program": "Our DFT code for the forces and phonopy 4.13 for the interpolation, with our own scripts for the force constants and sums", "known_error": "In our tests of r²SCAN, 11 of 136 crystals with a measured structure had an imaginary mode, and in 7 crystals whose lowest mode was at 20i to 73i cm⁻¹, VASP's lay within 9 cm⁻¹ of it."}, "notes": ["The force constants are from frozen waves at 6 distinct wavevectors, on a superlattice that is at least 13 Å across.", "The LO–TO splitting is from Born charges and ε∞ found by perturbation theory in our DFT code with r²SCAN.", "The optical frequencies at Γ are without the shift of the longitudinal modes.", "The zone's boundary is listed only where a wave doubles the cell.", "The dispersion's lines are in the reciprocal axes of the conventional cell, and run from Γ up to the wave that doubles the primitive cell. A point with * is interpolated, which is least sure for the lowest branches, and can make a real mode imaginary. At ζ = 0 the longitudinal modes have their shift for that direction.", "A negative frequency is an imaginary one.", "The remaining notes are on the crystal's structure and ground state.", "A measured crystal that otherwise matches it is reported with a distortion to a lower symmetry, which the calculated one lacks.", "The crystal lies 9 meV per atom above another structure of this formula, a measured one (COD 9016624) in space group R3m.", "A real form can lie above another if it is made at high pressure or temperature. DFT can also misrank two forms, as r²SCAN puts rutile above anatase, and hcp Co above bcc.", "The gap in r²SCAN is typically 20 to 30% too narrow, by our tests."], "caution": "Some of these results are doubtful; see the notes after them.", "values": {"has_imaginary_modes": true, "most_imaginary_frequency_cm-1": -226, "most_imaginary_at": "Γ", "highest_frequency_cm-1": 749, "optical_frequencies_at_gamma_cm-1": [-226, -226, -226, 180, 180, 180, 299, 299, 299, 473, 473, 473], "highest_longitudinal_frequency_at_gamma_cm-1": 662, "frequencies_at_zone_boundary_cm-1": {"X": [-198, -198, 112, 112, 155, 205, 205, 277, 336, 346, 346, 439, 439, 537, 654], "M": [-176, 110, 110, 111, 218, 288, 288, 346, 360, 360, 380, 449, 449, 480, 713], "R": [136, 136, 136, 196, 196, 196, 347, 347, 398, 398, 398, 436, 436, 436, 749]}, "dispersion_cm-1": {"(ζ, 0, 0)": {"ζ = 0": [-226, -226, 0, 0, 0, 171, 180, 180, 299, 299, 299, 465, 473, 473, 662], "ζ = 1/8*": [-219, -219, 47, 47, 71, 182, 182, 188, 305, 305, 305, 469, 469, 474, 672], "ζ = 1/4*": [-206, -206, 85, 85, 119, 189, 189, 227, 319, 320, 320, 459, 459, 495, 684], "ζ = 3/8*": [-199, -199, 106, 106, 146, 200, 200, 262, 332, 337, 337, 446, 446, 521, 671], "ζ = 1/2": [-198, -198, 112, 112, 155, 205, 205, 277, 336, 346, 346, 439, 439, 537, 654]}, "(ζ, ζ, 0)": {"ζ = 0": [-226, -226, 0, 0, 0, 171, 180, 180, 299, 299, 299, 465, 473, 473, 662], "ζ = 1/8*": [-213, -140, 59, 66, 98, 186, 186, 198, 298, 310, 322, 465, 469, 479, 669], "ζ = 1/4": [-194, 82, 105, 125, 212, 222, 245, 248, 291, 333, 366, 443, 460, 499, 686], "ζ = 3/8*": [-183, 103, 112, 117, 230, 281, 283, 289, 352, 352, 405, 415, 450, 495, 705], "ζ = 1/2": [-176, 110, 110, 111, 218, 288, 288, 346, 360, 360, 380, 449, 449, 480, 713]}, "(ζ, ζ, ζ)": {"ζ = 0": [-226, -226, 0, 0, 0, 171, 180, 180, 299, 299, 299, 465, 473, 473, 662], "ζ = 1/8*": [-134, -134, 73, 73, 110, 191, 199, 199, 291, 326, 326, 466, 466, 483, 668], "ζ = 1/4*": [103, 103, 113, 214, 214, 236, 236, 262, 291, 374, 374, 446, 446, 489, 709], "ζ = 3/8*": [123, 129, 129, 217, 217, 219, 320, 320, 366, 396, 396, 433, 433, 460, 745], "ζ = 1/2": [136, 136, 136, 196, 196, 196, 347, 347, 398, 398, 398, 436, 436, 436, 749]}}, "density_of_states": {"bin_width_cm-1": 40, "percent_of_modes": [1, 1, 14, 5, 2, 11, 9, 7, 8, 8, 8, 9, 5, 1, 0, 0, 1, 4, 1], "percent_imaginary": 5.6}, "mean_frequency_cm-1": null, "zero_point_energy_meV_per_atom": null, "vibrational_entropy_J_per_K_mol_atoms": null, "isochoric_heat_capacity_J_per_K_mol_atoms": null}, "measured": ["The measured highest Raman-active phonon that isn't an LO mode is 515 cm⁻¹, by Raman scattering, on a single crystal, for the crystal whose published structure has space group P4mm (Zhang et al., arXiv:2511.14974, 2025).", "A measured frequency includes anharmonicity, which a harmonic one leaves out, and a mode that the measurement doesn't see can lie higher.", "Measured on BaTiO3 (P4mm): highest zone-centre phonon 515 cm⁻¹ (single crystal, Raman)."], "structure": {"cell": {"a": 3.994}, "sites": [["Ba", "1a", 0, 0, 0], ["Ti", "1b", 0.5, 0.5, 0.5], ["O", "3c", 0, 0.5, 0.5]], "relaxed_in": "r²SCAN", "starting_structure": "a calculated one from the Materials Project"}, "ground_state": {"method": "r²SCAN", "program": "our DFT code", "energy_above_hull_meV_per_atom": 9, "magnetic_order": "none"}, "notes_on_the_results": {"notes": ["There are imaginary modes at 4 of the 6 wavevectors that were calculated. The lowest calculated mode is 226i cm⁻¹ at Γ. It has 55% of its kinetic energy on O and 45% on Ti. So the crystal would distort at 0 K, unless zero-point motion prevents it. Heat can make such a structure stable, which harmonic phonons can't show.", "The sums over the modes don't count as values, since they need every mode to be real. With every imaginary mode, which is 5.6% of all, taken as a real one of the same size, the sums over the zone give a mean frequency of 306 cm⁻¹, a zero-point energy of 56.9 meV per atom, and at 298 K an entropy of 22.0 and a heat capacity of 20.4 J/(K·mol of atoms). The lowest gap in the spectrum runs from 537 to 654 cm⁻¹."]}, "run_times": {"this_property": ["Our DFT code, r²SCAN single point, 5 runs (5 atoms, 8×8×8 k-mesh): 7 to 43 s each on 4 vCPUs (Intel Xeon), summing to 3.0 min.", "Our DFT code, r²SCAN single point, 11 runs: from 9 s (10 atoms, 256 k-points) to 47 s (20 atoms, 128 k-points) on 16 vCPUs (Intel Xeon), summing to 3.4 min.", "Our DFT code, r²SCAN DFPT permittivity and Born charges with their ground state (5 atoms, 256 k-points, 256-point k-mesh for the field's response in a reduced basis): 1.8 min on 4 vCPUs (Intel Xeon).", "phonopy, phonon spectrum and thermal properties from given force constants (5 atoms): 3 s on 4 vCPUs (AMD EPYC).", "phonopy, phonon density of states from given force constants (5 atoms): 3 s on 4 vCPUs (AMD EPYC).", "phonopy, phonon dispersion from given force constants (5 atoms): 3 s on 4 vCPUs (AMD EPYC).", "Together these used 73 vCPU-minutes."]}}